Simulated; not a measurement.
{"material": "amorphous Si₀.₈Al₀.₂O₀.₄₂N₀.₉₉ on GaN", "family": "amorphous insulators on GaN and silicon carbide", "design": {"channel": "GaN", "host": "Si", "guest": "Al", "share": 0.2, "nitrogen": 0.7}, "what": "one periodic stack of amorphous Si₀.₈Al₀.₂O₀.₄₂N₀.₉₉ and GaN(0001), with two interfaces", "formula": "Al11Ga120H18N179O25Si44", "method": "Quenched from the melt with the learned potential PET-MAD, and partly relaxed in r²SCAN with the channel's inner planes held. The barriers use this stack's line-up, HSE06 edges for the channel, and dielectric-dependent PBE0 edges for the vibrating glass. The channel is two mirrored halves, whose backs are capped with hydrogen and face each other across a gap.", "check_against_measurements": {"summary": "Barriers for holes were compared with 18 photoemission values from three groups, mostly of simple oxides on GaN. A change of insulator within one group's values was 0.63 eV off, against 1.03 eV for predicting no change, but among the metal oxides alone it was hardly better than predicting no change. Barriers for electrons failed the same check (1.6 eV off, no better than no change), and oxynitrides, the interface's own dipole and the other properties are unchecked.", "properties": {"barrier for holes": {"bar": "missed, with an error in a change of 0.63 eV, where 0.5 was allowed and predicting no change gives 1.03", "least_change_taken_as_resolved": "0.65 eV"}}, "failed": {"barrier for electrons": "an error in a change of 1.63 eV, against a bar of 0.50 and 1.60 for predicting no change"}}, "known_limit": "Against 12 measured cases on GaN and SiC, ten of this method's conduction edges were within about 0.8 eV, as often high as low. MgO's was about 3 eV too low, and that of an oxide of Al and Ti 1.5 eV too high. So a change in the barrier for electrons between insulators was no better than predicting none.", "caveats": ["By our own rule, a cell is partly crystallised if its cations' strongest Bragg peak is over half a perfect crystal's. Glassy ones have 0.15 to 0.4 of it, and some lie between.", "The hybrid's gaps of these glasses can miss those of real films by about 2 eV either way. Silica's is 9.9 eV against a measured 8.9 (Afanas'ev and Stesmans, 2000), and MgO's barriers on GaN are 2.3 eV for holes and 0.1 for electrons, against a measured 1.2 and 2.8 (Supardan and colleagues, 2019)."], "against_photoemission": "This very pair wasn't compared. In the check's Si₃N₄ on GaN, the barrier for holes is 0.53 eV above one group's measured value. Nitrogen moves the valence edge, and this design may miss by another amount.", "quench_ps": 13.8, "partly_crystallised": false, "strongest_bragg_peak_of_the_cations": 0.292, "barriers_ev": {"electrons": 1.394, "holes": 0.948}, "r2scan_gap_at_one_k_point_ev": 1.529, "largest_force_left_ev_angstrom": 0.088, "structure_from_learned_potential": {"lattice_angstrom": [[9.567, 5.524, 0.0], [-9.567, 5.524, 0.0], [0.0, 0.0, 47.572]], "sites_fractional": [["Ga", 0.006, 0.5038, 0.5852], ["Ga", 0.1775, 0.8437, 0.5903], ["Ga", 0.0068, 0.0047, 0.5895], ["Ga", 0.1782, 0.3474, 0.5939], ["Ga", 0.3534, 0.6679, 0.592], ["Ga", 0.3453, 0.1703, 0.5844], ["Ga", 0.507, 0.4954, 0.5915], ["Ga", 0.672, 0.8344, 0.5885], ["Ga", 0.503, 0.0016, 0.5895], ["Ga", 0.6606, 0.3245, 0.5909], ["Ga", 0.8491, 0.6739, 0.5913], ["Ga", 0.8398, 0.1689, 0.59], ["N", 0.1786, 0.6704, 0.5796], ["N", 0.3372, 0.9949, 0.5726], ["N", 0.1738, 0.1761, 0.5782], ["N", 0.3431, 0.5005, 0.5762], ["N", 0.5095, 0.8366, 0.5754], ["N", 0.514, 0.3454, 0.573], ["N", 0.6763, 0.6684, 0.5791], ["N", 0.8378, 0.0022, 0.5762], ["N", 0.6741, 0.1678, 0.5767], ["N", 0.8357, 0.4987, 0.5774], ["N", 0.0087, 0.839, 0.5753], ["N", 0.008, 0.3367, 0.5771], ["Ga", 0.1705, 0.6694, 0.5358], ["Ga", 0.3337, 0.9986, 0.5336], ["Ga", 0.1672, 0.1686, 0.5359], ["Ga", 0.3347, 0.4996, 0.5359], ["Ga", 0.5008, 0.8339, 0.535], ["Ga", 0.5025, 0.336, 0.5337], ["Ga", 0.6672, 0.6657, 0.5362], ["Ga", 0.8335, 0.0, 0.535], ["Ga", 0.6668, 0.1668, 0.5356], ["Ga", 0.8317, 0.4995, 0.5355], ["Ga", 0.0012, 0.8341, 0.5351], ["Ga", 0.0015, 0.3327, 0.5352], ["N", 0.0, 0.5, 0.5217], ["N", 0.1667, 0.8333, 0.5217], ["N", 0.0, 0.0, 0.5217], ["N", 0.1667, 0.3333, 0.5217], ["N", 0.3333, 0.6667, 0.5217], ["N", 0.3333, 0.1667, 0.5217], ["N", 0.5, 0.5, 0.5217], ["N", 0.6667, 0.8333, 0.5217], ["N", 0.5, 0.0, 0.5217], ["N", 0.6667, 0.3333, 0.5217], ["N", 0.8333, 0.6667, 0.5217], ["N", 0.8333, 0.1667, 0.5217], ["Ga", 0.0, 0.5, 0.4806], ["Ga", 0.1667, 0.8333, 0.4806], ["Ga", 0.0, 0.0, 0.4806], ["Ga", 0.1667, 0.3333, 0.4806], ["Ga", 0.3333, 0.6667, 0.4806], ["Ga", 0.3333, 0.1667, 0.4806], ["Ga", 0.5, 0.5, 0.4806], ["Ga", 0.6667, 0.8333, 0.4806], ["Ga", 0.5, 0.0, 0.4806], ["Ga", 0.6667, 0.3333, 0.4806], ["Ga", 0.8333, 0.6667, 0.4806], ["Ga", 0.8333, 0.1667, 0.4806], ["N", 0.1667, 0.6667, 0.4671], ["N", 0.3333, 1.0, 0.4671], ["N", 0.1667, 0.1667, 0.4671], ["N", 0.3333, 0.5, 0.4671], ["N", 0.5, 0.8333, 0.4671], ["N", 0.5, 0.3333, 0.4671], ["N", 0.6667, 0.6667, 0.4671], ["N", 0.8333, 1.0, 0.4671], ["N", 0.6667, 0.1667, 0.4671], ["N", 0.8333, 0.5, 0.4671], ["N", 0.0, 0.8333, 0.4671], ["N", 1.0, 0.3333, 0.4671], ["Ga", 0.1667, 0.6667, 0.426], ["Ga", 0.3333, 1.0, 0.426], ["Ga", 0.1667, 0.1667, 0.426], ["Ga", 0.3333, 0.5, 0.426], ["Ga", 0.5, 0.8333, 0.426], ["Ga", 0.5, 0.3333, 0.426], ["Ga", 0.6667, 0.6667, 0.426], ["Ga", 0.8333, 1.0, 0.426], ["Ga", 0.6667, 0.1667, 0.426], ["Ga", 0.8333, 0.5, 0.426], ["Ga", 0.0, 0.8333, 0.426], ["Ga", 1.0, 0.3333, 0.426], ["N", 0.0, 0.5, 0.4126], ["N", 0.1667, 0.8333, 0.4126], ["N", 0.0, 0.0, 0.4126], ["N", 0.1667, 0.3333, 0.4126], ["N", 0.3333, 0.6667, 0.4126], ["N", 0.3333, 0.1667, 0.4126], ["N", 0.5, 0.5, 0.4126], ["N", 0.6667, 0.8333, 0.4126], ["N", 0.5, 0.0, 0.4126], ["N", 0.6667, 0.3333, 0.4126], ["N", 0.8333, 0.6667, 0.4126], ["N", 0.8333, 0.1667, 0.4126], ["Ga", 0.0, 0.5, 0.3714], ["Ga", 0.1667, 0.8333, 0.3714], ["Ga", 0.0, 0.0, 0.3714], ["Ga", 0.1667, 0.3333, 0.3714], ["Ga", 0.3333, 0.6667, 0.3714], ["Ga", 0.3333, 0.1667, 0.3714], ["Ga", 0.5, 0.5, 0.3714], ["Ga", 0.6667, 0.8333, 0.3714], ["Ga", 0.5, 0.0, 0.3714], ["Ga", 0.6667, 0.3333, 0.3714], ["Ga", 0.8333, 0.6667, 0.3714], ["Ga", 0.8333, 0.1667, 0.3714], ["N", 0.1667, 0.6667, 0.358], ["N", 0.3333, 1.0, 0.358], ["N", 0.1667, 0.1667, 0.358], ["N", 0.3333, 0.5, 0.358], ["N", 0.5, 0.8333, 0.358], ["N", 0.5, 0.3333, 0.358], ["N", 0.6667, 0.6667, 0.358], ["N", 0.8333, 1.0, 0.358], ["N", 0.6667, 0.1667, 0.358], ["N", 0.8333, 0.5, 0.358], ["N", 0.0, 0.8333, 0.358], ["N", 1.0, 0.3333, 0.358], ["H", 0.3333, 1.0, 0.3365], ["H", 0.1667, 0.1667, 0.3365], ["H", 0.3333, 0.5, 0.3365], ["H", 0.5, 0.8333, 0.3365], ["H", 0.6667, 0.6667, 0.3365], ["H", 0.6667, 0.1667, 0.3365], ["H", 0.8333, 0.5, 0.3365], ["H", 0.0, 0.8333, 0.3365], ["H", 1.0, 0.3333, 0.3365], ["Ga", 0.0017, 0.5009, 0.9976], ["Ga", 0.1656, 0.8277, 0.002], ["Ga", 0.0078, 0.0009, 0.0008], ["Ga", 0.1683, 0.3322, 0.0057], ["Ga", 0.3375, 0.669, 0.9982], ["Ga", 0.3339, 0.1737, 0.9996], ["Ga", 0.5081, 0.4996, 0.0004], ["Ga", 0.6648, 0.8368, 0.9991], ["Ga", 0.4922, 0.999, 0.9966], ["Ga", 0.6713, 0.3334, 0.0004], ["Ga", 0.835, 0.6756, 0.9999], ["Ga", 0.8365, 0.1678, 0.9973], ["N", 0.1692, 0.6595, 0.0142], ["N", 0.3317, 0.0047, 0.0128], ["N", 0.1665, 0.167, 0.0157], ["N", 0.3375, 0.5003, 0.0122], ["N", 0.4974, 0.8354, 0.0132], ["N", 0.5046, 0.3325, 0.0141], ["N", 0.6651, 0.6709, 0.0142], ["N", 0.8369, 0.0011, 0.0117], ["N", 0.666, 0.161, 0.0119], ["N", 0.8376, 0.5062, 0.0124], ["N", 0.002, 0.8333, 0.015], ["N", 0.0006, 0.3341, 0.0134], ["Ga", 0.1669, 0.6649, 0.0545], ["Ga", 0.334, 0.0009, 0.0539], ["Ga", 0.1666, 0.1653, 0.056], ["Ga", 0.3353, 0.5021, 0.0546], ["Ga", 0.4995, 0.834, 0.0539], ["Ga", 0.5007, 0.3329, 0.0547], ["Ga", 0.6669, 0.6679, 0.0546], ["Ga", 0.8336, 0.0002, 0.0536], ["Ga", 0.666, 0.1645, 0.0535], ["Ga", 0.8346, 0.5015, 0.0538], ["Ga", 0.0001, 0.8329, 0.0551], ["Ga", 0.9984, 0.3336, 0.0547], ["N", 0.0, 0.5, 0.068], ["N", 0.1667, 0.8333, 0.068], ["N", 0.0, 0.0, 0.068], ["N", 0.1667, 0.3333, 0.068], ["N", 0.3333, 0.6667, 0.068], ["N", 0.3333, 0.1667, 0.068], ["N", 0.5, 0.5, 0.068], ["N", 0.6667, 0.8333, 0.068], ["N", 0.5, 0.0, 0.068], ["N", 0.6667, 0.3333, 0.068], ["N", 0.8333, 0.6667, 0.068], ["N", 0.8333, 0.1667, 0.068], ["Ga", 0.0, 0.5, 0.1092], ["Ga", 0.1667, 0.8333, 0.1092], ["Ga", 0.0, 0.0, 0.1092], ["Ga", 0.1667, 0.3333, 0.1092], ["Ga", 0.3333, 0.6667, 0.1092], ["Ga", 0.3333, 0.1667, 0.1092], ["Ga", 0.5, 0.5, 0.1092], ["Ga", 0.6667, 0.8333, 0.1092], ["Ga", 0.5, 0.0, 0.1092], ["Ga", 0.6667, 0.3333, 0.1092], ["Ga", 0.8333, 0.6667, 0.1092], ["Ga", 0.8333, 0.1667, 0.1092], ["N", 0.1667, 0.6667, 0.1226], ["N", 0.3333, 1.0, 0.1226], ["N", 0.1667, 0.1667, 0.1226], ["N", 0.3333, 0.5, 0.1226], ["N", 0.5, 0.8333, 0.1226], ["N", 0.5, 0.3333, 0.1226], ["N", 0.6667, 0.6667, 0.1226], ["N", 0.8333, 1.0, 0.1226], ["N", 0.6667, 0.1667, 0.1226], ["N", 0.8333, 0.5, 0.1226], ["N", 0.0, 0.8333, 0.1226], ["N", 1.0, 0.3333, 0.1226], ["Ga", 0.1667, 0.6667, 0.1638], ["Ga", 0.3333, 1.0, 0.1638], ["Ga", 0.1667, 0.1667, 0.1638], ["Ga", 0.3333, 0.5, 0.1638], ["Ga", 0.5, 0.8333, 0.1638], ["Ga", 0.5, 0.3333, 0.1638], ["Ga", 0.6667, 0.6667, 0.1638], ["Ga", 0.8333, 1.0, 0.1638], ["Ga", 0.6667, 0.1667, 0.1638], ["Ga", 0.8333, 0.5, 0.1638], ["Ga", 0.0, 0.8333, 0.1638], ["Ga", 1.0, 0.3333, 0.1638], ["N", 0.0, 0.5, 0.1772], ["N", 0.1667, 0.8333, 0.1772], ["N", 0.0, 0.0, 0.1772], ["N", 0.1667, 0.3333, 0.1772], ["N", 0.3333, 0.6667, 0.1772], ["N", 0.3333, 0.1667, 0.1772], ["N", 0.5, 0.5, 0.1772], ["N", 0.6667, 0.8333, 0.1772], ["N", 0.5, 0.0, 0.1772], ["N", 0.6667, 0.3333, 0.1772], ["N", 0.8333, 0.6667, 0.1772], ["N", 0.8333, 0.1667, 0.1772], ["Ga", 0.0, 0.5, 0.2184], ["Ga", 0.1667, 0.8333, 0.2184], ["Ga", 0.0, 0.0, 0.2184], ["Ga", 0.1667, 0.3333, 0.2184], ["Ga", 0.3333, 0.6667, 0.2184], ["Ga", 0.3333, 0.1667, 0.2184], ["Ga", 0.5, 0.5, 0.2184], ["Ga", 0.6667, 0.8333, 0.2184], ["Ga", 0.5, 0.0, 0.2184], ["Ga", 0.6667, 0.3333, 0.2184], ["Ga", 0.8333, 0.6667, 0.2184], ["Ga", 0.8333, 0.1667, 0.2184], ["N", 0.1667, 0.6667, 0.2318], ["N", 0.3333, 1.0, 0.2318], ["N", 0.1667, 0.1667, 0.2318], ["N", 0.3333, 0.5, 0.2318], ["N", 0.5, 0.8333, 0.2318], ["N", 0.5, 0.3333, 0.2318], ["N", 0.6667, 0.6667, 0.2318], ["N", 0.8333, 1.0, 0.2318], ["N", 0.6667, 0.1667, 0.2318], ["N", 0.8333, 0.5, 0.2318], ["N", 0.0, 0.8333, 0.2318], ["N", 1.0, 0.3333, 0.2318], ["H", 0.3333, 1.0, 0.2533], ["H", 0.1667, 0.1667, 0.2533], ["H", 0.3333, 0.5, 0.2533], ["H", 0.5, 0.8333, 0.2533], ["H", 0.6667, 0.6667, 0.2533], ["H", 0.6667, 0.1667, 0.2533], ["H", 0.8333, 0.5, 0.2533], ["H", 0.0, 0.8333, 0.2533], ["H", 1.0, 0.3333, 0.2533], ["Si", 0.0921, 0.395, 0.8032], ["Si", 0.4018, 0.755, 0.7524], ["O", 0.5534, 0.901, 0.8535], ["O", 0.6952, 0.8974, 0.638], ["N", 0.8188, 0.1267, 0.8652], ["N", 0.4696, 0.6458, 0.7671], ["Si", 0.9969, 0.1869, 0.8567], ["Al", 0.3302, 0.0356, 0.8478], ["O", 0.033, 0.6295, 0.7206], ["Si", 0.6872, 0.946, 0.774], ["N", 0.9998, 0.2345, 0.8206], ["N", 0.3236, 0.4169, 0.9237], ["N", 0.4473, 0.6753, 0.627], ["N", 0.4499, 0.1703, 0.6145], ["O", 0.6131, 0.4899, 0.8402], ["N", 0.8056, 0.3721, 0.8564], ["O", 0.0652, 0.3525, 0.6818], ["N", 0.3941, 0.5341, 0.6803], ["N", 0.2686, 0.0207, 0.9242], ["N", 0.414, 0.1472, 0.6636], ["N", 0.4937, 0.1036, 0.7175], ["O", 0.0421, 0.8319, 0.8788], ["O", 0.3744, 0.0866, 0.814], ["Al", 0.4342, 0.4608, 0.7121], ["Si", 0.5035, 0.8572, 0.9447], ["O", 0.9238, 0.2224, 0.7246], ["Si", 0.1861, 0.0968, 0.9411], ["N", 0.3315, 0.1655, 0.8692], ["Si", 0.9662, 0.5253, 0.8443], ["Si", 0.9066, 0.5135, 0.742], ["N", 0.8753, 0.8888, 0.9122], ["Si", 0.4845, 0.9292, 0.881], ["N", 0.0448, 0.0957, 0.757], ["N", 0.1543, 0.3061, 0.8711], ["O", 0.7583, 0.5285, 0.9265], ["N", 0.7619, 0.8398, 0.8648], ["N", 0.2086, 0.4247, 0.632], ["Si", 0.584, 0.4738, 0.8059], ["N", 0.3482, 0.6777, 0.9552], ["N", 0.4489, 0.9664, 0.9561], ["Si", 0.9141, 0.8686, 0.9445], ["Al", 0.4145, 0.146, 0.901], ["N", 0.9651, 0.6217, 0.7693], ["Al", 0.2397, 0.1863, 0.7445], ["O", 0.0737, 0.6239, 0.8679], ["N", 0.7897, 0.301, 0.9144], ["Si", 0.4445, 0.2258, 0.7947], ["Si", 0.0263, 0.8611, 0.6393], ["O", 0.255, 0.471, 0.7973], ["Al", 0.8309, 0.5384, 0.6505], ["N", 0.2409, 0.1256, 0.7088], ["O", 0.0315, 0.8704, 0.6757], ["Si", 0.8036, 0.2786, 0.6472], ["N", 0.7284, 0.9636, 0.813], ["Si", 0.6863, 0.3597, 0.9309], ["N", 0.3041, 0.2236, 0.9631], ["Si", 0.1834, 0.1614, 0.8769], ["N", 0.9107, 0.6931, 0.6292], ["Si", 0.1559, 0.7751, 0.8847], ["N", 0.9722, 0.9784, 0.6291], ["Si", 0.9244, 0.2119, 0.6909], ["N", 0.7009, 0.6132, 0.7864], ["Si", 0.6804, 0.6066, 0.9409], ["N", 0.0292, 0.0478, 0.8594], ["Si", 0.968, 0.2, 0.7552], ["Si", 0.3697, 0.0247, 0.6368], ["O", 0.0331, 0.3558, 0.7703], ["N", 0.0246, 0.494, 0.957], ["O", 0.3562, 0.6846, 0.7212], ["N", 0.5978, 0.6579, 0.9188], ["Al", 0.4338, 0.5866, 0.9374], ["N", 0.5404, 0.8735, 0.9088], ["Si", 0.6393, 0.6738, 0.7583], ["Si", 0.4188, 0.351, 0.9411], ["O", 0.6358, 0.8664, 0.9615], ["N", 0.1594, 0.7857, 0.9644], ["N", 0.4792, 0.4312, 0.6318], ["Si", 0.0995, 0.7562, 0.7482], ["Si", 0.5204, 0.8379, 0.6427], ["O", 0.9583, 0.4466, 0.6448], ["Si", 0.9286, 0.3351, 0.9389], ["N", 0.1942, 0.9118, 0.6288], ["N", 0.5294, 0.4987, 0.961], ["Si", 0.944, 0.9125, 0.7599], ["N", 0.9293, 0.0675, 0.6794], ["Si", 0.8745, 0.6653, 0.7946], ["O", 0.3735, 0.1437, 0.764], ["Si", 0.4097, 0.1747, 0.6986], ["Si", 0.1645, 0.65, 0.947], ["Si", 0.8479, 0.1259, 0.8063], ["O", 0.2081, 0.6173, 0.6705], ["N", 0.2704, 0.8178, 0.7542], ["N", 0.0444, 0.9958, 0.9617], ["Si", 0.281, 0.898, 0.9415], ["N", 0.3071, 0.3753, 0.7424], ["Si", 0.506, 0.2916, 0.6409], ["Al", 0.421, 0.0064, 0.7499], ["N", 0.8511, 0.1707, 0.6304], ["Al", 0.684, 0.8184, 0.9016], ["N", 0.8102, 0.7267, 0.9626], ["O", 0.57, 0.1169, 0.882], ["N", 0.5202, 0.3555, 0.6988], ["Al", 0.6732, 0.2283, 0.7105], ["N", 0.4693, 0.9477, 0.6288], ["O", 0.8823, 0.205, 0.9599], ["N", 0.62, 0.3302, 0.8048], ["Si", 0.6767, 0.486, 0.7104], ["N", 0.8711, 0.5783, 0.8245], ["N", 0.1447, 0.1589, 0.9122], ["Si", 0.1695, 0.3239, 0.9079], ["O", 0.0447, 0.3513, 0.9159], ["N", 0.6984, 0.3536, 0.6367], ["N", 0.8059, 0.5799, 0.6864], ["Al", 0.9524, 0.733, 0.7012], ["Si", 0.3579, 0.6639, 0.6874], ["N", 0.8108, 0.1237, 0.7723], ["O", 0.9616, 0.8378, 0.7894], ["O", 0.0582, 0.4943, 0.8218], ["Si", 0.8626, 0.0276, 0.6446], ["Si", 0.1156, 0.4614, 0.6559], ["N", 0.422, 0.3747, 0.7933], ["N", 0.5333, 0.9201, 0.761], ["Si", 0.7155, 0.4215, 0.8346], ["N", 0.0101, 0.8423, 0.7346], ["N", 0.5171, 0.299, 0.9215], ["N", 0.2108, 0.7476, 0.9163], ["Si", 0.9309, 0.8953, 0.8783], ["N", 0.7614, 0.8554, 0.7582], ["O", 0.4779, 0.8172, 0.6759], ["N", 0.781, 0.2266, 0.6815], ["Si", 0.7544, 0.2315, 0.8807], ["Si", 0.3887, 0.5117, 0.6442], ["O", 0.7024, 0.3293, 0.9633], ["N", 0.6214, 0.5829, 0.7285], ["Si", 0.3577, 0.4633, 0.7732], ["Al", 0.0732, 0.035, 0.6919], ["N", 0.7539, 0.3952, 0.7309], ["Si", 0.716, 0.9459, 0.8494], ["N", 0.3202, 0.8955, 0.8701]]}, "structure_after_r2scan": {"lattice_angstrom": [[9.567, 5.524, 0.0], [-9.567, 5.524, 0.0], [0.0, 0.0, 47.572]], "sites_fractional": [["Ga", 0.0027, 0.5016, 0.5855], ["Ga", 0.1727, 0.841, 0.5904], ["Ga", 0.0023, 0.0016, 0.5898], ["Ga", 0.1732, 0.3448, 0.5939], ["Ga", 0.3489, 0.6654, 0.592], ["Ga", 0.3406, 0.1671, 0.5845], ["Ga", 0.5012, 0.492, 0.5918], ["Ga", 0.6687, 0.8325, 0.5887], ["Ga", 0.4982, 0.9985, 0.5899], ["Ga", 0.657, 0.3225, 0.5911], ["Ga", 0.8446, 0.6705, 0.5914], ["Ga", 0.8357, 0.1663, 0.5901], ["N", 0.1751, 0.6686, 0.5794], ["N", 0.3334, 0.9924, 0.5728], ["N", 0.1697, 0.1732, 0.5782], ["N", 0.3388, 0.4982, 0.5763], ["N", 0.506, 0.8343, 0.5756], ["N", 0.5097, 0.3422, 0.5734], ["N", 0.6714, 0.6654, 0.5792], ["N", 0.8346, 0.0003, 0.5762], ["N", 0.6695, 0.1653, 0.5769], ["N", 0.8321, 0.4962, 0.5774], ["N", 0.0045, 0.8362, 0.5755], ["N", 0.004, 0.3344, 0.5771], ["Ga", 0.17, 0.6692, 0.5359], ["Ga", 0.3334, 0.9982, 0.5337], ["Ga", 0.1664, 0.1683, 0.536], ["Ga", 0.3342, 0.4992, 0.5359], ["Ga", 0.5005, 0.8338, 0.5352], ["Ga", 0.5024, 0.3359, 0.5339], ["Ga", 0.6666, 0.6655, 0.5363], ["Ga", 0.8332, 0.9998, 0.5351], ["Ga", 0.6663, 0.1665, 0.5357], ["Ga", 0.8314, 0.4992, 0.5355], ["Ga", 0.0009, 0.8339, 0.5352], ["Ga", 0.0012, 0.3324, 0.5353], ["N", 0.0, 0.5, 0.5217], ["N", 0.1667, 0.8333, 0.5217], ["N", 0.0, 0.0, 0.5217], ["N", 0.1667, 0.3333, 0.5217], ["N", 0.3333, 0.6667, 0.5217], ["N", 0.3333, 0.1667, 0.5217], ["N", 0.5, 0.5, 0.5217], ["N", 0.6667, 0.8333, 0.5217], ["N", 0.5, 0.0, 0.5217], ["N", 0.6667, 0.3333, 0.5217], ["N", 0.8333, 0.6667, 0.5217], ["N", 0.8333, 0.1667, 0.5217], ["Ga", 0.0, 0.5, 0.4806], ["Ga", 0.1667, 0.8333, 0.4806], ["Ga", 0.0, 0.0, 0.4806], ["Ga", 0.1667, 0.3333, 0.4806], ["Ga", 0.3333, 0.6667, 0.4806], ["Ga", 0.3333, 0.1667, 0.4806], ["Ga", 0.5, 0.5, 0.4806], ["Ga", 0.6667, 0.8333, 0.4806], ["Ga", 0.5, 0.0, 0.4806], ["Ga", 0.6667, 0.3333, 0.4806], ["Ga", 0.8333, 0.6667, 0.4806], ["Ga", 0.8333, 0.1667, 0.4806], ["N", 0.1667, 0.6667, 0.4671], ["N", 0.3333, 1.0, 0.4671], ["N", 0.1667, 0.1667, 0.4671], ["N", 0.3333, 0.5, 0.4671], ["N", 0.5, 0.8333, 0.4671], ["N", 0.5, 0.3333, 0.4671], ["N", 0.6667, 0.6667, 0.4671], ["N", 0.8333, 1.0, 0.4671], ["N", 0.6667, 0.1667, 0.4671], ["N", 0.8333, 0.5, 0.4671], ["N", 0.0, 0.8333, 0.4671], ["N", 1.0, 0.3333, 0.4671], ["Ga", 0.1667, 0.6667, 0.426], ["Ga", 0.3333, 1.0, 0.426], ["Ga", 0.1667, 0.1667, 0.426], ["Ga", 0.3333, 0.5, 0.426], ["Ga", 0.5, 0.8333, 0.426], ["Ga", 0.5, 0.3333, 0.426], ["Ga", 0.6667, 0.6667, 0.426], ["Ga", 0.8333, 1.0, 0.426], ["Ga", 0.6667, 0.1667, 0.426], ["Ga", 0.8333, 0.5, 0.426], ["Ga", 0.0, 0.8333, 0.426], ["Ga", 1.0, 0.3333, 0.426], ["N", 0.0, 0.5, 0.4126], ["N", 0.1667, 0.8333, 0.4126], ["N", 0.0, 0.0, 0.4126], ["N", 0.1667, 0.3333, 0.4126], ["N", 0.3333, 0.6667, 0.4126], ["N", 0.3333, 0.1667, 0.4126], ["N", 0.5, 0.5, 0.4126], ["N", 0.6667, 0.8333, 0.4126], ["N", 0.5, 0.0, 0.4126], ["N", 0.6667, 0.3333, 0.4126], ["N", 0.8333, 0.6667, 0.4126], ["N", 0.8333, 0.1667, 0.4126], ["Ga", 0.0, 0.5, 0.3714], ["Ga", 0.1667, 0.8333, 0.3714], ["Ga", 0.0, 0.0, 0.3714], ["Ga", 0.1667, 0.3333, 0.3714], ["Ga", 0.3333, 0.6667, 0.3714], ["Ga", 0.3333, 0.1667, 0.3714], ["Ga", 0.5, 0.5, 0.3714], ["Ga", 0.6667, 0.8333, 0.3714], ["Ga", 0.5, 0.0, 0.3714], ["Ga", 0.6667, 0.3333, 0.3714], ["Ga", 0.8333, 0.6667, 0.3714], ["Ga", 0.8333, 0.1667, 0.3714], ["N", 0.1667, 0.6667, 0.358], ["N", 0.3333, 1.0, 0.358], ["N", 0.1667, 0.1667, 0.358], ["N", 0.3333, 0.5, 0.358], ["N", 0.5, 0.8333, 0.358], ["N", 0.5, 0.3333, 0.358], ["N", 0.6667, 0.6667, 0.358], ["N", 0.8333, 1.0, 0.358], ["N", 0.6667, 0.1667, 0.358], ["N", 0.8333, 0.5, 0.358], ["N", 0.0, 0.8333, 0.358], ["N", 1.0, 0.3333, 0.358], ["H", 0.3333, 1.0, 0.3365], ["H", 0.1667, 0.1667, 0.3365], ["H", 0.3333, 0.5, 0.3365], ["H", 0.5, 0.8333, 0.3365], ["H", 0.6667, 0.6667, 0.3365], ["H", 0.6667, 0.1667, 0.3365], ["H", 0.8333, 0.5, 0.3365], ["H", 0.0, 0.8333, 0.3365], ["H", 1.0, 0.3333, 0.3365], ["Ga", 0.9975, 0.4998, 0.9978], ["Ga", 0.1606, 0.8269, 0.0022], ["Ga", 0.0027, 0.9996, 0.0009], ["Ga", 0.1645, 0.3307, 0.0051], ["Ga", 0.3329, 0.6685, 0.9984], ["Ga", 0.3288, 0.1739, 0.9996], ["Ga", 0.5035, 0.4995, 0.0005], ["Ga", 0.6598, 0.837, 0.9992], ["Ga", 0.4871, 0.9987, 0.9967], ["Ga", 0.6669, 0.3331, 0.0005], ["Ga", 0.8299, 0.6751, 0.9997], ["Ga", 0.8319, 0.1675, 0.9975], ["N", 0.1652, 0.659, 0.0143], ["N", 0.3272, 0.0043, 0.0128], ["N", 0.1618, 0.1656, 0.0158], ["N", 0.3333, 0.5, 0.0123], ["N", 0.4929, 0.8355, 0.0133], ["N", 0.5002, 0.3324, 0.014], ["N", 0.6611, 0.6708, 0.0141], ["N", 0.8325, 0.0009, 0.0118], ["N", 0.662, 0.1609, 0.0119], ["N", 0.8335, 0.5058, 0.0123], ["N", 0.9968, 0.8322, 0.0149], ["N", 0.9973, 0.3334, 0.0133], ["Ga", 0.1666, 0.6647, 0.0545], ["Ga", 0.3336, 0.0011, 0.0539], ["Ga", 0.1661, 0.1653, 0.0559], ["Ga", 0.3345, 0.5017, 0.0545], ["Ga", 0.4988, 0.834, 0.054], ["Ga", 0.5002, 0.3329, 0.0546], ["Ga", 0.6664, 0.6679, 0.0546], ["Ga", 0.8329, 0.0002, 0.0535], ["Ga", 0.6653, 0.1645, 0.0534], ["Ga", 0.8341, 0.5017, 0.0538], ["Ga", 0.9993, 0.8327, 0.0551], ["Ga", 0.9982, 0.3335, 0.0546], ["N", 0.0, 0.5, 0.068], ["N", 0.1667, 0.8333, 0.068], ["N", 0.0, 0.0, 0.068], ["N", 0.1667, 0.3333, 0.068], ["N", 0.3333, 0.6667, 0.068], ["N", 0.3333, 0.1667, 0.068], ["N", 0.5, 0.5, 0.068], ["N", 0.6667, 0.8333, 0.068], ["N", 0.5, 0.0, 0.068], ["N", 0.6667, 0.3333, 0.068], ["N", 0.8333, 0.6667, 0.068], ["N", 0.8333, 0.1667, 0.068], ["Ga", 0.0, 0.5, 0.1092], ["Ga", 0.1667, 0.8333, 0.1092], ["Ga", 0.0, 0.0, 0.1092], ["Ga", 0.1667, 0.3333, 0.1092], ["Ga", 0.3333, 0.6667, 0.1092], ["Ga", 0.3333, 0.1667, 0.1092], ["Ga", 0.5, 0.5, 0.1092], ["Ga", 0.6667, 0.8333, 0.1092], ["Ga", 0.5, 0.0, 0.1092], ["Ga", 0.6667, 0.3333, 0.1092], ["Ga", 0.8333, 0.6667, 0.1092], ["Ga", 0.8333, 0.1667, 0.1092], ["N", 0.1667, 0.6667, 0.1226], ["N", 0.3333, 1.0, 0.1226], ["N", 0.1667, 0.1667, 0.1226], ["N", 0.3333, 0.5, 0.1226], ["N", 0.5, 0.8333, 0.1226], ["N", 0.5, 0.3333, 0.1226], ["N", 0.6667, 0.6667, 0.1226], ["N", 0.8333, 1.0, 0.1226], ["N", 0.6667, 0.1667, 0.1226], ["N", 0.8333, 0.5, 0.1226], ["N", 0.0, 0.8333, 0.1226], ["N", 1.0, 0.3333, 0.1226], ["Ga", 0.1667, 0.6667, 0.1638], ["Ga", 0.3333, 1.0, 0.1638], ["Ga", 0.1667, 0.1667, 0.1638], ["Ga", 0.3333, 0.5, 0.1638], ["Ga", 0.5, 0.8333, 0.1638], ["Ga", 0.5, 0.3333, 0.1638], ["Ga", 0.6667, 0.6667, 0.1638], ["Ga", 0.8333, 1.0, 0.1638], ["Ga", 0.6667, 0.1667, 0.1638], ["Ga", 0.8333, 0.5, 0.1638], ["Ga", 0.0, 0.8333, 0.1638], ["Ga", 1.0, 0.3333, 0.1638], ["N", 0.0, 0.5, 0.1772], ["N", 0.1667, 0.8333, 0.1772], ["N", 0.0, 0.0, 0.1772], ["N", 0.1667, 0.3333, 0.1772], ["N", 0.3333, 0.6667, 0.1772], ["N", 0.3333, 0.1667, 0.1772], ["N", 0.5, 0.5, 0.1772], ["N", 0.6667, 0.8333, 0.1772], ["N", 0.5, 0.0, 0.1772], ["N", 0.6667, 0.3333, 0.1772], ["N", 0.8333, 0.6667, 0.1772], ["N", 0.8333, 0.1667, 0.1772], ["Ga", 0.0, 0.5, 0.2184], ["Ga", 0.1667, 0.8333, 0.2184], ["Ga", 0.0, 0.0, 0.2184], ["Ga", 0.1667, 0.3333, 0.2184], ["Ga", 0.3333, 0.6667, 0.2184], ["Ga", 0.3333, 0.1667, 0.2184], ["Ga", 0.5, 0.5, 0.2184], ["Ga", 0.6667, 0.8333, 0.2184], ["Ga", 0.5, 0.0, 0.2184], ["Ga", 0.6667, 0.3333, 0.2184], ["Ga", 0.8333, 0.6667, 0.2184], ["Ga", 0.8333, 0.1667, 0.2184], ["N", 0.1667, 0.6667, 0.2318], ["N", 0.3333, 1.0, 0.2318], ["N", 0.1667, 0.1667, 0.2318], ["N", 0.3333, 0.5, 0.2318], ["N", 0.5, 0.8333, 0.2318], ["N", 0.5, 0.3333, 0.2318], ["N", 0.6667, 0.6667, 0.2318], ["N", 0.8333, 1.0, 0.2318], ["N", 0.6667, 0.1667, 0.2318], ["N", 0.8333, 0.5, 0.2318], ["N", 0.0, 0.8333, 0.2318], ["N", 1.0, 0.3333, 0.2318], ["H", 0.3333, 1.0, 0.2533], ["H", 0.1667, 0.1667, 0.2533], ["H", 0.3333, 0.5, 0.2533], ["H", 0.5, 0.8333, 0.2533], ["H", 0.6667, 0.6667, 0.2533], ["H", 0.6667, 0.1667, 0.2533], ["H", 0.8333, 0.5, 0.2533], ["H", 0.0, 0.8333, 0.2533], ["H", 1.0, 0.3333, 0.2533], ["Si", 0.0751, 0.3898, 0.8032], ["Si", 0.3857, 0.7486, 0.7527], ["O", 0.539, 0.8999, 0.8536], ["O", 0.6858, 0.891, 0.6377], ["N", 0.8043, 0.1235, 0.8648], ["N", 0.4526, 0.6384, 0.7669], ["Si", 0.9834, 0.1835, 0.8567], ["Al", 0.3147, 0.0314, 0.8481], ["O", 0.0178, 0.6229, 0.721], ["Si", 0.6717, 0.9398, 0.7747], ["N", 0.985, 0.2303, 0.8205], ["N", 0.3113, 0.4176, 0.924], ["N", 0.4361, 0.669, 0.6275], ["N", 0.4408, 0.1651, 0.615], ["O", 0.5968, 0.4844, 0.8405], ["N", 0.7906, 0.3685, 0.8566], ["O", 0.053, 0.3432, 0.6819], ["N", 0.3816, 0.5277, 0.6807], ["N", 0.2578, 0.0197, 0.9246], ["N", 0.4056, 0.1413, 0.6641], ["N", 0.4797, 0.0965, 0.718], ["O", 0.0291, 0.8283, 0.8787], ["O", 0.3518, 0.0798, 0.814], ["Al", 0.4192, 0.4527, 0.7127], ["Si", 0.4961, 0.8582, 0.9449], ["O", 0.9094, 0.2155, 0.7246], ["Si", 0.1756, 0.0967, 0.9412], ["N", 0.3183, 0.1622, 0.8695], ["Si", 0.9506, 0.5213, 0.8445], ["Si", 0.891, 0.5046, 0.7422], ["N", 0.8638, 0.8872, 0.9121], ["Si", 0.4711, 0.9271, 0.8813], ["N", 0.0289, 0.0886, 0.757], ["N", 0.1404, 0.3035, 0.8711], ["O", 0.7473, 0.527, 0.9261], ["N", 0.7483, 0.8374, 0.8648], ["N", 0.1987, 0.4175, 0.6323], ["Si", 0.5649, 0.4663, 0.8064], ["N", 0.3411, 0.6785, 0.9556], ["N", 0.4401, 0.966, 0.9564], ["Si", 0.9019, 0.8686, 0.9444], ["Al", 0.4023, 0.1453, 0.9013], ["N", 0.9463, 0.6133, 0.7695], ["Al", 0.2231, 0.1787, 0.7443], ["O", 0.06, 0.6202, 0.8678], ["N", 0.7767, 0.2976, 0.9144], ["Si", 0.4258, 0.2196, 0.7948], ["Si", 0.0178, 0.8554, 0.6396], ["O", 0.2378, 0.466, 0.7971], ["Al", 0.8196, 0.5337, 0.651], ["N", 0.2272, 0.1181, 0.7086], ["O", 0.0209, 0.8635, 0.6759], ["Si", 0.7938, 0.2731, 0.6476], ["N", 0.7122, 0.9588, 0.813], ["Si", 0.6744, 0.3583, 0.9309], ["N", 0.292, 0.2247, 0.9635], ["Si", 0.1703, 0.1588, 0.877], ["N", 0.9023, 0.6878, 0.6295], ["Si", 0.1431, 0.7715, 0.8848], ["N", 0.9651, 0.9743, 0.6294], ["Si", 0.9108, 0.204, 0.691], ["N", 0.6828, 0.6062, 0.7869], ["Si", 0.6705, 0.6058, 0.9405], ["N", 0.016, 0.0449, 0.8595], ["Si", 0.9522, 0.1931, 0.7554], ["Si", 0.3617, 0.0197, 0.6372], ["O", 0.0163, 0.3496, 0.7703], ["N", 0.0176, 0.4922, 0.9572], ["O", 0.3397, 0.68, 0.7212], ["N", 0.5869, 0.6566, 0.9186], ["Al", 0.4245, 0.5865, 0.9376], ["N", 0.5313, 0.8741, 0.9089], ["Si", 0.6225, 0.6667, 0.7586], ["Si", 0.407, 0.3512, 0.9412], ["O", 0.6287, 0.8678, 0.9617], ["N", 0.1512, 0.7847, 0.9646], ["N", 0.47, 0.4261, 0.6321], ["Si", 0.0821, 0.7486, 0.7489], ["Si", 0.5113, 0.8317, 0.643], ["O", 0.9484, 0.4399, 0.6452], ["Si", 0.9173, 0.334, 0.9389], ["N", 0.1859, 0.906, 0.6291], ["N", 0.5192, 0.4989, 0.9608], ["Si", 0.9272, 0.9054, 0.76], ["N", 0.9159, 0.0595, 0.6795], ["Si", 0.8563, 0.6585, 0.7949], ["O", 0.3561, 0.1373, 0.764], ["Si", 0.3968, 0.1681, 0.699], ["Si", 0.1569, 0.6491, 0.9473], ["Si", 0.8318, 0.1217, 0.8064], ["O", 0.1959, 0.6095, 0.6707], ["N", 0.2537, 0.8102, 0.755], ["N", 0.0334, 0.9948, 0.9616], ["Si", 0.2717, 0.8974, 0.9417], ["N", 0.2894, 0.3679, 0.7423], ["Si", 0.4973, 0.2867, 0.6414], ["Al", 0.4053, 0.9993, 0.7503], ["N", 0.8412, 0.165, 0.6305], ["Al", 0.6717, 0.8169, 0.9014], ["N", 0.801, 0.7249, 0.9623], ["O", 0.5555, 0.1149, 0.8821], ["N", 0.5051, 0.3491, 0.6989], ["Al", 0.6602, 0.2185, 0.7111], ["N", 0.4629, 0.9437, 0.6292], ["O", 0.8714, 0.2038, 0.96], ["N", 0.6002, 0.3225, 0.8054], ["Si", 0.6623, 0.4792, 0.7107], ["N", 0.8547, 0.5738, 0.8249], ["N", 0.1353, 0.1598, 0.9124], ["Si", 0.158, 0.324, 0.9079], ["O", 0.0316, 0.3489, 0.9157], ["N", 0.6889, 0.3494, 0.6369], ["N", 0.7912, 0.5758, 0.6867], ["Al", 0.9396, 0.7266, 0.7016], ["Si", 0.3456, 0.6574, 0.6877], ["N", 0.7952, 0.1177, 0.7723], ["O", 0.9452, 0.8308, 0.7895], ["O", 0.041, 0.4902, 0.8214], ["Si", 0.8526, 0.0217, 0.6447], ["Si", 0.1048, 0.4534, 0.6562], ["N", 0.4037, 0.368, 0.7933], ["N", 0.5169, 0.9133, 0.7615], ["Si", 0.6997, 0.4168, 0.8348], ["N", 0.9937, 0.834, 0.7349], ["N", 0.505, 0.2987, 0.9217], ["N", 0.1995, 0.7456, 0.9164], ["Si", 0.9172, 0.892, 0.8782], ["N", 0.7447, 0.8483, 0.7586], ["O", 0.4687, 0.8094, 0.6762], ["N", 0.7678, 0.2191, 0.6816], ["Si", 0.74, 0.2277, 0.8809], ["Si", 0.378, 0.5055, 0.6446], ["O", 0.6939, 0.3311, 0.9632], ["N", 0.6052, 0.5744, 0.7291], ["Si", 0.3398, 0.4561, 0.773], ["Al", 0.0619, 0.0301, 0.6911], ["N", 0.7382, 0.3879, 0.7305], ["Si", 0.7004, 0.9419, 0.8494], ["N", 0.3064, 0.892, 0.8702]]}, "definitions": "The barrier for holes is the channel's valence edge less the insulator's, and that for electrons is the insulator's conduction edge less the channel's. By our own rule, the glass's valence edge passes over one filled level for every 20 anions, which in oxides usually puts it 0.2 to 0.7 eV under the highest, and with nitrogen can put it further. Its conduction edge passes over up to as many empty levels that are spread over fewer than ten atoms.", "run_times": ["r²SCAN and HSE06 on the channel's crystal (4 atoms): 11 s on 16 vCPUs (Intel Xeon).", "melt, quench and vibrations of the glass with PET-MAD, 6 runs (130 atoms): 995 to 1,104 s each on 4 vCPUs (Intel Xeon).", "r²SCAN relaxation of the glass in the DFT code, 6 runs (130 atoms): 115 to 200 s each on 16 vCPUs (Intel Xeon).", "levels of the glass in the DFT code, once with HSE06 and twice with dielectric-dependent PBE0, 6 runs (130 atoms): 174 to 273 s each on 16 vCPUs (AMD EPYC, Intel Xeon).", "melt and quench of the insulator on the channel with PET-MAD, 10 runs (307 atoms): 1,317 to 4,318 s each on 16 vCPUs (AMD EPYC).", "r²SCAN relaxation of the stack in the DFT code, 10 runs (397 atoms): 263 to 667 s each on 16 vCPUs (AMD EPYC, Intel Xeon)."]}